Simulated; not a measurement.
{"formula": "Al2O3", "space_group": "Pna2_1", "property": "self-trapping of a carrier as a small polaron", "of": {"carrier": "electron"}, "method": {"name": "r²SCAN supercell at one k-point, searched from several distortions in PBEsol, with the carrier's self-interaction avoided by taking its energy from an orbital of the distorted, neutral cell and its forces from a run with a twentieth of it, and corrected for the cell's size", "program": "VASP 6.6.1, with our DFT code for the permittivities, and pydefect 0.10.1 for the correction", "known_error": "In 34 cases in oxides and halides, of which only three were free holes, it agreed with measurement on whether a carrier traps itself."}, "notes": ["A starting distortion around a single atom was calculated for Al, and for no other element. A lower state may have been missed, since the starting structures covered three of the four sites of Al.", "The remaining notes are on the crystal's structure and ground state.", "A real form can lie above another if it is made at high pressure or temperature. DFT can also misrank two forms, as r²SCAN puts rutile above anatase, and hcp Co above bcc.", "The gap in r²SCAN is typically 20 to 30% too narrow, by our tests."], "values": {"trapping_energy_eV": 0.0}, "structure": {"cell": {"a": 4.837, "b": 8.312, "c": 8.937}, "sites": [["Al", "4a", 0.1732, 0.0305, 0], ["Al", "4a", 0.1837, 0.66, 0.0098], ["Al", "4a", 0.1861, 0.346, 0.7881], ["Al", "4a", 0.177, 0.3476, 0.2007], ["O", "4a", 0.0204, 0.8243, 0.1288], ["O", "4a", 0.0216, 0.4881, 0.6353], ["O", "4a", 0.0186, 0.1685, 0.1411], ["O", "4a", 0.1567, 0.6686, 0.3742], ["O", "4a", 0.157, 0.999, 0.4054], ["O", "4a", 0.1567, 0.3388, 0.3997]], "relaxed_in": "r²SCAN", "starting_structure": "a measured one from the Crystallography Open Database"}, "ground_state": {"method": "r²SCAN", "program": "our DFT code", "energy_above_hull_meV_per_atom": 25, "magnetic_order": "none"}, "notes_on_the_results": {"notes": ["The supercell has 80 atoms, and its images lie 9.6 Å apart. In that cell, at one mean-value k-point, away from Γ, VASP relaxed four starting distortions with PBEsol, in which none bound the electron, and then the likeliest of them with r²SCAN. In r²SCAN, at that k-point, the undistorted cell's lowest empty orbital is 63% on O and 37% on Al, counting only what lies within spheres about the atoms, which would miss much of it if it is s-like. The electron's level is the energy of the lowest empty orbital of the distorted, neutral cell.", "A localised electron is only metastable, and costs 0.33 eV more than a free one at the conduction-band bottom. So the trapping energy is given as 0. Its level lies 2.25 eV below that edge, and the distortion costs 2.58 eV.", "23% of its orbital is on one Al, with 50% in all on four O nearby. The Al's 4 bonds to O, of 1.74 to 1.78 Å, lengthen by between 0.06 and 0.09 Å. The Al moves 0.25 Å relative to those neighbours.", "These energies already include pydefect's correction for the cell's small size, mostly for the ions' polarisation beyond it. It lowers the electron's energy by 0.54 eV and deepens its level by 1.08 eV, but those parts depend on the supercell, and only the totals belong to the crystal. The correction uses a high-frequency permittivity of 3.0, and a static permittivity of 11.0 to 11.5 by axis.", "The remaining notes are on the crystal's structure and ground state.", "The crystal lies 25 meV per atom above another structure of this formula, a measured one (COD 2300448) in space group R-3c."]}, "run_times": {"this_property": ["Our DFT code, r²SCAN single point (40 atoms, 24 k-points): 17 s on 4 vCPUs (AMD EPYC).", "Our DFT code, r²SCAN DFPT Γ-point phonons, permittivity and Born charges with their ground state (40 atoms, 24 k-points, further k-points of its own for the field's response): 94 s on 16 vCPUs (AMD EPYC).", "pydefect, finite-size charge corrections: 2 s on 4 vCPUs (Intel Xeon)."]}}